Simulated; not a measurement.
{"formula": "YbPtSb", "space_group": "F-43m", "property": "a calculation that gave no result", "of": {"calculation": "the vibrations' shifts with pressure"}, "method": {"name": "the vibrations' shifts with pressure, for the crystal as relaxed in r²SCAN", "program": "dft"}, "notes": ["The remaining notes are on the crystal's structure and ground state.", "r²SCAN binds trivalent Yb too weakly, by about 0.6 eV for each Yb atom beyond its usual error, and divalent YbCl₂ by 0.4, in our tests against measurement. It also puts Yb's filled 4f levels too high, which narrows the gap of a compound of divalent Yb or closes it.", "r²SCAN can give a metal moments that are too large, or that the real one lacks, and can choose the wrong order."], "caution": "The crystal's structure or ground state is in some doubt; see the notes after the results.", "structure": {"cell": {"a": 6.568}, "sites": [["Yb", "4a", 0, 0, 0], ["Pt", "4c", 0.25, 0.25, 0.25], ["Sb", "4b", 0.5, 0.5, 0.5]], "relaxed_in": "r²SCAN", "starting_structure": "a calculated one from the Materials Project"}, "ground_state": {"method": "r²SCAN", "program": "dft", "energy_above_hull_meV_per_atom": 5, "magnetic_order": "antiferromagnetic", "kind_of_order_is_decided_in_this_method": false}, "notes_on_the_results": {"notes": ["The force constants of the relaxed, squeezed and stretched cells couldn't all be had. The electrons, or their response, did not reach self-consistency.", "The remaining notes are on the crystal's structure and ground state.", "The crystal lies 5 meV per atom above another structure of this formula, one built by analogy with a form of CaPtSb, in space group Pnma.", "The magnetic order is undecided, since the states that were compared may fill their orbitals differently."]}, "run_times": {"this_calculation": ["r²SCAN relaxation in a fixed cell, 5 runs (6 atoms, 784 k-points, spin-polarised): from 49 s (1 step) to 2.0 min (4 steps) on 16 vCPUs (AMD EPYC), summing to 6.4 min.", "r²SCAN finite-difference Γ-point phonons with their ground state, with its SCF unconverged, 2 runs (6 atoms, 784 k-points, spin-polarised): 13 to 32 min each on 16 vCPUs (Intel Xeon).", "Together these used 14 vCPU-hours."]}}